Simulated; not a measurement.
{"formula": "NaMn7O12", "space_group": "Im-3", "property": "optical response and colour of a metal", "method": {"name": "r²SCAN+U (U = 1.7 eV on Mn)", "program": "dft", "known_error": "In our tests on 21 metals, its reflectance near 633 nm missed the measured one by 4 percentage points in the median, but by 19 to 28 in copper, TiN and AuAl₂, and in an earlier test by 38 in VN."}, "notes": ["The spectrum is that of independent particles, without local fields or spin–orbit coupling. The free electrons' damping isn't calculated, but taken as 0.1 eV. The transitions between bands are smeared by 0.1 eV, and their lifetimes, which would smooth peaks and dips, are left out.", "A reflectance is a flat surface's at normal incidence, and the colour is that of its mirror reflection in daylight. They and ε are means over polarisations. The film is free-standing and has that mean ε, and the sunlight is AM1.5G. The sphere is far smaller than the wavelength, and a value for a range is a mean over photon energy.", "These are the figures of the magnetic order that is given, and can change much with that order. The plasma energy and colour can be far off if the moments are false.", "The lowest plasmon is taken as the first energy at which ε₁ rises through zero with an ε₂ under 2, or under 5 if that zero is sharp.", "The remaining notes are on the crystal's structure and ground state.", "The measured crystal that matches it was made under high pressure, and may be only metastable at normal pressure.", "r²SCAN+U can choose the wrong magnetic order, or give one to a crystal that really has none."], "caution": "The crystal's structure or ground state is in some doubt; see the notes after the results.", "values": {"unscreened_plasma_energy_of_free_electrons_eV": 2.72, "lowest_plasmon_eV": null, "interband_onset_eV": null, "reflectance_percent": {"450 nm": 20, "550 nm": 17, "633 nm": 20, "650 nm": 20}, "permittivity_at_633_nm": {"ε1": 4.3, "ε2": 3.8}, "interband_ε2": {"0.5 eV": 5.2, "0.75 eV": 4.0, "1 eV": 4.4, "1.25 eV": 4.0, "1.5 eV": 3.0, "2 eV": 3.8, "3 eV": 3.5, "5 eV": 7.4}, "colour_CIELAB": {"L*": 50, "a*": 5, "b*": -3, "C*": 6}, "sunlight_absorbed_by_an_opaque_piece_percent": 74, "daylight_through_a_10_nm_film_percent": 70, "absorption_of_a_small_sphere_in_water_um2_per_um3": {"400 to 700 nm": 11, "700 to 1350 nm": 13}, "mean_interband_ε2_from_800_to_2500_nm": 4.0}, "structure": {"cell": {"a": 7.323}, "sites": [["Na", "2a", 0, 0, 0], ["Mn", "6b", 0, 0.5, 0.5], ["Mn", "8c", 0.25, 0.25, 0.25], ["O", "24g", 0, 0.1832, 0.3117]], "relaxed_in": "r²SCAN+U (U = 1.7 eV on Mn)", "starting_structure": "a measured one from the Crystallography Open Database"}, "ground_state": {"method": "r²SCAN+U", "program": "dft", "energy_above_hull_meV_per_atom": 9, "magnetic_order": "ferromagnetic", "kind_of_order_is_decided_in_this_method": false}, "notes_on_the_results": {"notes": ["The mean ε₁ first rises through zero at 1.11 eV, but with an ε₂ of 4.7 that is too damped to count as a plasmon. With such a loss a zero counts only if its width is under a fifth of its energy, and this one's width is 1.02 eV. The mean ε has no plasmon up to 24 eV.", "Up to 8 eV, the mean ε₂ of the transitions between bands has local peaks of 3.8 at 2.0 eV and 8.0 at 4.9 eV. It is already over 1 at 0.3 eV, the lowest energy that is looked at, so no onset is given.", "Between 0.5 and 5 eV, a small sphere of it in water absorbs with its most prominent peak at 0.95 eV, where its cross-section for each volume is 17 μm² per μm³ and ε is −1.8 + 5.3i. By 5 eV that cross-section has risen further, to 50. The sphere's plasmon needs ε₁ near −3.5 and a small ε₂.", "The remaining notes are on the crystal's structure and ground state.", "The Mn ions lie on a symmetry axis and, by a rough count from the net moment, may have their d level partly filled, and no run started from a Jahn–Teller distortion that alternates from ion to ion. So r²SCAN+U could have missed a gap that needs such a distortion, or an order of the orbitals or charges.", "The ground state's Fermi level lies about 0.6 eV above a gap of about 0.5 eV, with 2 electrons between them for every 20 atoms.", "The crystal comes out as a metal with its U, which suits insulators: a U favours moments, and an order of charges or orbitals that would open a gap can be missed."]}, "run_times": {"this_property": ["r²SCAN+U single point with independent-particle optics (20 atoms, 8×8×8 k-mesh, 102 empty bands, spin-polarised): 14 min on 16 vCPUs (AMD EPYC)."]}}